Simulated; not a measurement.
{"formula": "Sr8Mg3FeMo4O24", "space_group": "C2/m", "property": "Bader charges", "method": {"name": "r²SCAN+U (U = 2.5 eV on Fe and 2.7 eV on Mo), with Bader's analysis of the density", "program": "our DFT code", "known_error": "In our tests on over 100 crystals, our DFT code's and VASP's mean charges of an element differed by 0.01 e in the median, and by about 0.3 e at most, in perchlorates, where our DFT code's match a calculation with all the electrons."}, "notes": ["Sites are numbered by element in the order of the structure's list, and are given only where an element's atoms differ by 0.05 e or more.", "A Bader charge is not an oxidation state: in a salt it's usually smaller, and in an alloy it also counts how the atoms share the space.", "Our own script averages the atoms' charges, and gives any maximum of the density on a bond between two like atoms of a non-metal or metalloid to those atoms.", "The remaining notes are on the crystal's structure and ground state.", "The crystal's structure is within 0.1 Å of space group I4/m.", "In our tests on oxides, the gap in r²SCAN with a U missed measured ones by 0.5 eV on average, and was about as often too wide as too narrow.", "r²SCAN+U can choose the wrong magnetic order, or give one to a crystal that really has none.", "With a U, an order of the d orbitals can distort a crystal far more than it really does."], "caution": "The crystal's structure or ground state is in some doubt; see the notes after the results.", "values": {"mean_charges_e": {"Sr": 1.64, "Mg": 1.76, "Fe": 1.59, "Mo": 2.9, "O": -1.32}, "charges_of_unlike_sites_e": {"O1": -1.34, "O2": -1.28, "O3": -1.34, "O4": -1.32, "O5": -1.32, "O6": -1.27, "O7": -1.31, "O8": -1.29, "O9": -1.32, "O10": -1.33}, "mean_basin_volumes_Å3": {"Sr": 15.8, "Mg": 4.5, "Fe": 8.5, "Mo": 8.2, "O": 13.1}}, "structure": {"cell": {"a": 11.112, "b": 15.984, "c": 7.847, "beta": 134.85}, "sites": [["Sr", "8j", 0.2486, 0.126, 0.4982], ["Sr", "8j", 0.2488, 0.1258, 0.9978], ["Mg", "2a", 0, 0, 0], ["Mg", "4h", 0, 0.2503, 0.5], ["Fe", "2b", 0, 0.5, 0], ["Mo", "2c", 0, 0, 0.5], ["Mo", "2d", 0, 0.5, 0.5], ["Mo", "4g", 0, 0.2496, 0], ["O", "4g", 0, 0.1291, 0], ["O", "4g", 0, 0.369, 0], ["O", "4h", 0, 0.121, 0.5], ["O", "4h", 0, 0.3803, 0.5], ["O", "4i", 0.0404, 0, 0.7808], ["O", "4i", 0.2387, 0, 0.6967], ["O", "4i", 0.2605, 0, 0.2998], ["O", "4i", 0.46, 0, 0.2182], ["O", "8j", 0.0344, 0.2501, 0.2753], ["O", "8j", 0.2412, 0.2486, 0.2066]], "relaxed_in": "r²SCAN+U (U = 2.5 eV on Fe and 2.7 eV on Mo)", "starting_structure": "a calculated one from the Materials Project"}, "ground_state": {"method": "r²SCAN+U", "program": "our DFT code", "energy_above_hull_meV_per_atom": 3, "magnetic_order": "antiferromagnetic"}, "notes_on_the_results": {"notes": ["The remaining notes are on the crystal's structure and ground state.", "The crystal's relaxation began in space group I4/m with 40 atoms in the primitive cell, and didn't keep that symmetry."]}, "run_times": {"this_property": ["Our DFT code, r²SCAN+U single point with Bader charges (80 atoms, 45 k-points, spin-polarised): 5.4 min on 16 vCPUs (AMD EPYC)."]}}